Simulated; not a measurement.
{"formula": "Y5Al3C4", "space_group": "P4/mbm", "property": "surface energy and work function", "of": {"face": "(1 0 0)", "terminations": ["Y, with YAl at 0.55 Å beneath it as cut", "C, with C at 0.32 Å and Al at 0.78 Å beneath it as cut"]}, "method": {"name": "r²SCAN on a slab", "program": "dft", "known_error": "In our r²SCAN tests, work functions were 0.2 eV too low on average and up to 0.7 (37 faces of 16 crystals), and five elements' mean surface energies within 21% of measurement; compounds' are untested."}, "notes": ["The surface stress is rough: in our test on one face of a metal, it went from 0.8 to 1.9 N/m with the mesh and the thickness.", "The slab's two sides differ, so its energy and stress are their means, and any pair of numbers is in the order of the terminations.", "The slab is bare and stoichiometric. A learned potential (PET-OMat) chose its cut and starting positions, from which r²SCAN relaxed it, with its middle held. A reconstruction may have been missed, and no other thickness was tried."], "caution": "Some of these results are doubtful; see the notes after them.", "structure": {"cell": {"a": 10.904, "c": 3.514}, "sites": [["Y", "2c", 0, 0.5, 0.5], ["Y", "8i", 0.0504, 0.2293, 0], ["Al", "2b", 0, 0, 0.5], ["Al", "4h", 0.2043, 0.7043, 0.5], ["C", "4g", 0.1329, 0.6329, 0], ["C", "4h", 0.3378, 0.8378, 0.5]], "relaxed_in": "r²SCAN", "starting_structure": "a calculated one from the Materials Project", "slab": {"atoms": 24, "thickness_A": 10.9, "surface_cell": {"a": 3.51, "b": 10.9, "gamma": 90.0}}}, "values": {"mean_surface_energy_J_per_m2": 1.58, "work_function_eV": [3.94, 3.39], "mean_tensile_surface_stress_averaged_over_directions_N_per_m": -0.7, "outer_atoms_move_out_from_slab_middle_A": [{"Y": 0.0}, {"C": -0.85}]}, "ground_state": {"method": "r²SCAN", "program": "dft", "energy_above_hull_meV_per_atom": 10, "magnetic_order": "none"}, "notes_on_the_results": {"notes": ["Relaxing forms new Al–C bonds of 1.95 Å.", "It moves C atoms by up to 2.5 Å, so the values are of a face that has rearranged, and may no longer end as it was cut.", "The cut breaks 15.7 Y–C (2.44 to 2.70 Å), 13.0 Y–Y (3.40 to 3.62 Å) and 7.8 Y–Al (3.10 to 3.15 Å) bonds per nm², for the two new faces together.", "Another cut of this face gives 1.53 J/m²."]}, "run_times": {"this_property": ["The learned potential PET-OMat, first guess at the structure, which DFT may not use (24 atoms): 11 s on 4 vCPUs (AMD EPYC).", "The learned potential PET-OMat, screening and relaxations of candidate slabs, 4 runs: from 42 s (at most 112 atoms, 1 face) to 3.6 min (at most 112 atoms, 7 faces) on 16 vCPUs, summing to 7.0 min.", "r²SCAN relaxation in a fixed cell, 6 runs (cell with vacuum): from 45 s (24 atoms, 44 k-points, 6 steps) to 5.5 min (72 atoms, 22 k-points, 8 steps) on 16 vCPUs (AMD EPYC), summing to 13 min.", "r²SCAN single point, 9 runs: from 17 s (24 atoms, 480 k-points) to 3.6 min (72 atoms, 48 k-points, cell with vacuum) on 16 vCPUs (AMD EPYC), summing to 11 min.", "Together these used 8.5 vCPU-hours.", "These runs were for 6 cuts of its faces together."]}}